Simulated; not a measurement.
{"formula": "Cu2ZnSiTe3S", "space_group": "Cm", "property": "point defect", "of": {"defect": "Cu vacancy"}, "method": {"name": "r²SCAN supercell at one k-point, searched from several starting structures in PBEsol, corrected for its size, and set against HSE06's band edges", "program": "VASP 6.6.1, with our DFT code for the band edges and the permittivity, and pydefect 0.10.1 for the correction", "known_error": "This sort of defect wasn't checked systematically, but donors' levels deeper than 0.1 eV were 0.4 eV from measured ones on average, and anion vacancies' 0.6 eV; formation energies were 0.5 eV off for Schottky and Frenkel pairs, nearly all in halides, and a like calculation of neutral oxygen vacancies was 0.8 eV off."}, "notes": ["Charges from +1 to −1 were calculated, in a supercell of 48 atoms whose images lie 10.8 Å apart. There, at one mean-value k-point, away from Γ, VASP relaxed six defect structures with PBEsol, and then, with r²SCAN, the best at each charge that the defect held. A relaxation stops, often at its first step in the second functional, once it is predicted to gain under 4 meV more in the first or 8 meV in the second, and that gain is counted. One that runs out of steps may have up to 50 meV left. The size correction (after Kumagai and Oba) uses a static permittivity of 11.8 to 12.3 by axis.", "The remaining notes are on the crystal's structure and ground state.", "r²SCAN puts Cu's and Ag's filled d levels too high, so such a compound's gap is typically 0.6 to 1.1 eV too narrow, and can close."], "caution": "Some of these results are doubtful; see the notes after them.", "values": {"host_band_gap_eV": 1.11, "stable_charges": [0, -1], "transition_levels": [{"charges": "0/-1", "above_valence_band_eV": 0.03, "below_conduction_band_eV": 1.07, "kind": "shallow acceptor"}], "formation_energy_with_fermi_level_at_valence_band_top_eV": {"0": 0.53, "-1": 0.56}, "formation_energy_with_fermi_level_in_mid_gap_eV": 0.01, "growth_for_these_energies": {"favours_the_defect": "most", "chemical_potentials_from_elements_at_0_K_eV": {"Cu": -0.06}, "in_equilibrium_with": ["the phases into which the crystal would decompose, in its place", "solid Cu₄Si from our own calculations", "solid SiS₂ from the Materials Project", "solid ZnTe from the Materials Project", "solid Cu₃SiTe₄ from Alexandria", "solid Cu₂ZnSiS₄ from the Materials Project"]}}, "structure": {"cell": {"a": 8.15, "b": 8.236, "c": 7.008, "beta": 124.71}, "sites": [["Cu", "4b", 0, 0.2234, 0], ["Zn", "2a", 0.4683, 0, 0.4627], ["Si", "2a", 0.0046, 0, 0.4626], ["Te", "2a", 0.6222, 0, 0.2084], ["Te", "4b", 0.12, 0.2422, 0.7334], ["S", "2a", 0.1074, 0, 0.2331]], "relaxed_in": "r²SCAN", "starting_structure": "a calculated one from the Open Quantum Materials Database"}, "ground_state": {"method": "r²SCAN", "program": "our DFT code", "energy_above_hull_meV_per_atom": 48, "magnetic_order": "none"}, "notes_on_the_results": {"notes": ["Aligned by the mean electrostatic potential, HSE06's valence-band top lies 0.45 eV below r²SCAN's, and its conduction-band bottom 0.09 eV above r²SCAN's, whose gap is 0.56 eV with the supercell's settings. These values leave out spin–orbit coupling, which narrows the ground state's gap by 0.06 eV. Unless it is said below, a deep level stays put while those edges move, so its depth changes by that edge's shift.", "The level (0/−1) is shallow: no deeper state of its hole was found by a search that began in PBEsol, and a hydrogen-like model with a calculated band mass of 0.35 free-electron masses binds it by roughly 0.033 eV.", "At a charge of −1, its nearest S (at first 2.28 Å away) moves by under 0.05 Å on average, and its 3 nearest Te (at first 2.57 Å away) move about 0.1 Å inwards.", "These energies put the crystal 48 meV per atom above its competing phases of other formulas, so it is taken as level with them, which narrows the chemical potentials' range or fixes them.", "With the Fermi level less than 0.54 eV below the conduction-band bottom its energy is below zero, so it would form until it had pushed the Fermi level back."]}, "run_times": {"this_property": ["Our DFT code, r²SCAN single point (8 atoms, 60 k-points): 8 s on 4 vCPUs (Intel Xeon 6975P-C).", "Our DFT code, HSE06 single point with band energies (8 atoms, 75 k-points, bands at 3 k-points): 1.8 min on 16 vCPUs (AMD EPYC).", "Our DFT code, r²SCAN single point with band energies (8 atoms, 100 k-points, bands at 4 k-points): 17 s on 4 vCPUs (Intel Xeon Platinum 8488C).", "Our DFT code, r²SCAN DFPT Γ-point phonons, permittivity and Born charges with their ground state (8 atoms, 200 k-points, further k-points of its own for the field's response): 2.2 min on 16 vCPUs (AMD EPYC).", "pydefect, finite-size charge corrections, 5 runs: 2 to 3 s each on 4 vCPUs, summing to 12 s.", "Its runs, timed or not, include those on the perfect crystal, and any on an element, but not those behind its hull of competing phases."]}}